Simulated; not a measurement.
{"formula": "MnPd3As2", "space_group": "P-1", "property": "magnetic ground state among collinear orders", "method": {"name": "r²SCAN", "program": "dft", "known_error": "On metals of V to Ni other than oxides and halides in our tests, it told rightly whether a magnet has a net moment or is an antiferromagnet in 82 of 96, made strong magnets' net moments 14% too large on average, and gave moments to 13 of 22 that have no magnetic order. Its competing phases and elements may have used any of our builds. Put on one zero, their energies agreed within 0.13 meV per atom in nine of ten, but about one magnetic run in fifty ended in another state."}, "notes": ["The moments are spins alone, and a site's is that within a sphere whose radius is about 0.4 of its atom's shortest bond.", "A label such as As2 counts that element's sites, in the structure's order.", "Plain r²SCAN's moments in the antiferromagnetic metals that we tested were about right where the measured ones are large, but 1 to 2 μB too high where those are about 2 μB or less. Plain r²SCAN also gives moments, small or large, to many metals that have no magnetic order."], "caution": "Some of these results are doubtful; see the notes after them.", "structure": {"cell": {"a": 5.517, "b": 5.522, "c": 6.895, "alpha": 71.11, "beta": 71.21, "gamma": 85.35}, "sites": [["Mn", "2i", 0.0052, 0.2515, 0.4995], ["Pd", "2i", 0.1097, 0.3642, 0.8345], ["Pd", "2i", 0.3819, 0.1392, 0.156], ["Pd", "2i", 0.488, 0.745, 0.5148], ["As", "2i", 0.1294, 0.8894, 0.7801], ["As", "2i", 0.3613, 0.6177, 0.2222]], "relaxed_in": "r²SCAN", "starting_structure": "a calculated one from the Alexandria database"}, "values": {"magnetic_order": "antiferromagnetic", "kind_of_order_is_decided_in_this_method": true, "net_moment_μB_per_formula_unit": 0.0, "site_moments_μB": {"Mn": [3.64, -3.64], "As2": [0.03, -0.03], "As1": [0.1, -0.1]}, "list_of_orders_from_another_structure_or_filling": [{"order": "the ground state's order (spins opposed in half of the Mn–Mn pairs at 2.76 Å, all at 5.52 Å and half at 6.86 Å)", "energy_meV_per_magnetic_atom": -105}, {"order": "spins opposed in none of the Mn–Mn pairs at 2.76 Å, half at 5.52 Å and half at 6.86 Å", "energy_meV_per_magnetic_atom": -92}, {"order": "spins opposed in all of the Mn–Mn pairs at 2.76 Å, half at 5.52 Å and half at 6.86 Å", "energy_meV_per_magnetic_atom": -89}, {"order": "spins opposed in none of the Mn–Mn pairs at 2.76 Å, none at 5.52 Å and all at 6.86 Å", "energy_meV_per_magnetic_atom": -61}, {"order": "parallel spins", "energy_meV_per_magnetic_atom": 0}]}, "ground_state": {"method": "r²SCAN", "program": "dft", "energy_above_hull_meV_per_atom": 90}, "notes_on_the_results": {"notes": ["By their coarse meshes of k-points, the list's energies can be several meV off.", "The runs in the list of orders had another structure, spin state or filling of the orbitals than the ground state, so their energies don't measure the coupling of its spins.", "The crystal's relaxation began in space group Ibam with 12 atoms in the primitive cell, and didn't keep that symmetry.", "Spins are opposed in all of the Mn–Mn pairs at 2.74 Å and in none at 2.78 Å. The spins form (111) layers 2.1 Å apart, two up and two down.", "This is the lowest state found from 14 collinear starts. The list's distances and energies, per Mn, are from rougher runs with fewer k-points, on one structure from earlier in the search, far from the final one. With the two compared states relaxed and with the full k-points, this state lies 78 meV per Mn below parallel spins. The list leaves out further states, from −41 up.", "Parallel spins gain 102 meV per Mn by a distortion that changes the crystal's symmetry, to which an opposed order led, and the comparison allows for that."]}}